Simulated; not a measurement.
{"material": "amorphous La₀.₆Mg₀.₄O₁.₃ on 4H-SiC", "family": "amorphous insulators on GaN and silicon carbide", "design": {"channel": "4H-SiC", "host": "La", "guest": "Mg", "share": 0.4, "nitrogen": 0}, "what": "one periodic stack of amorphous La₀.₆Mg₀.₄O₁.₃ and 4H-SiC(0001), with two interfaces", "formula": "La24Mg16C120H24O64Si120", "method": "Quenched from the melt with the learned potential PET-MAD, and partly relaxed in r²SCAN with the channel's inner planes held. The barriers use this stack's line-up, HSE06 edges for the channel, and dielectric-dependent PBE0 edges for the vibrating glass. The channel is two mirrored halves, whose backs are capped with hydrogen and face each other across a gap.", "check_against_measurements": {"summary": "Barriers for holes were compared with 18 photoemission values from three groups, mostly of simple oxides on GaN. A change of insulator within one group's values was 0.63 eV off, against 1.03 eV for predicting no change, but among the metal oxides alone it was hardly better than predicting no change. Barriers for electrons failed the same check (1.6 eV off, no better than no change), and oxynitrides, the interface's own dipole and the other properties are unchecked.", "properties": {"barrier for holes": {"bar": "missed, with an error in a change of 0.63 eV, where 0.5 was allowed and predicting no change gives 1.03", "least_change_taken_as_resolved": "0.65 eV"}}, "failed": {"barrier for electrons": "an error in a change of 1.63 eV, against a bar of 0.50 and 1.60 for predicting no change"}}, "known_limit": "Against 12 measured cases on GaN and SiC, ten of this method's conduction edges were within about 0.8 eV, as often high as low. MgO's was about 3 eV too low, and that of an oxide of Al and Ti 1.5 eV too high. So a change in the barrier for electrons between insulators was no better than predicting none.", "caveats": ["By our own rule, a cell is partly crystallised if its cations' strongest Bragg peak is over half a perfect crystal's. Glassy ones have 0.15 to 0.4 of it, and some lie between.", "The hybrid's gaps of these glasses can miss those of real films by about 2 eV either way. Silica's is 9.9 eV against a measured 8.9 (Afanas'ev and Stesmans, 2000), and MgO's barriers on GaN are 2.3 eV for holes and 0.1 for electrons, against a measured 1.2 and 2.8 (Supardan and colleagues, 2019)."], "quench_ps": 13.8, "partly_crystallised": false, "strongest_bragg_peak_of_the_cations": 0.241, "barriers_ev": {"electrons": -0.321, "holes": 2.502}, "r2scan_gap_at_one_k_point_ev": 1.861, "largest_force_left_ev_angstrom": 0.077, "structure_from_learned_potential": {"lattice_angstrom": [[9.228, 5.328, 0.0], [-9.228, 5.328, 0.0], [0.0, 0.0, 46.335]], "sites_fractional": [["Si", 0.9922, 0.4943, 0.5928], ["Si", 0.1652, 0.8336, 0.5932], ["Si", 0.9992, 0.9994, 0.5914], ["Si", 0.1635, 0.3337, 0.5937], ["Si", 0.3326, 0.6684, 0.593], ["Si", 0.3305, 0.1659, 0.5907], ["Si", 0.4952, 0.4989, 0.5902], ["Si", 0.6637, 0.8299, 0.591], ["Si", 0.5003, 0.0069, 0.5917], ["Si", 0.6614, 0.3403, 0.591], ["Si", 0.8353, 0.6688, 0.5919], ["Si", 0.8355, 0.1638, 0.5911], ["C", 0.1632, 0.665, 0.5798], ["C", 0.3312, 0.999, 0.5782], ["C", 0.1645, 0.1681, 0.5783], ["C", 0.3291, 0.501, 0.5784], ["C", 0.4993, 0.8364, 0.5788], ["C", 0.4944, 0.3327, 0.5767], ["C", 0.6657, 0.6653, 0.5779], ["C", 0.8306, 0.9962, 0.5775], ["C", 0.6686, 0.1715, 0.5789], ["C", 0.832, 0.5019, 0.5779], ["C", 0.0012, 0.8338, 0.578], ["C", 0.999, 0.3325, 0.5784], ["Si", 0.1658, 0.6663, 0.538], ["Si", 0.3325, 0.9994, 0.5373], ["Si", 0.1663, 0.1674, 0.5374], ["Si", 0.3319, 0.4999, 0.5375], ["Si", 0.4997, 0.8338, 0.5375], ["Si", 0.4989, 0.3331, 0.5366], ["Si", 0.6668, 0.6665, 0.5371], ["Si", 0.8328, 0.9992, 0.537], ["Si", 0.6672, 0.1676, 0.5375], ["Si", 0.8334, 0.5005, 0.5372], ["Si", 0.0005, 0.8333, 0.5373], ["Si", 0.0003, 0.3334, 0.5375], ["C", 0.1667, 0.5, 0.5236], ["C", 0.3333, 0.8333, 0.5236], ["C", 0.1667, 1.0, 0.5236], ["C", 0.3333, 0.3333, 0.5236], ["C", 0.5, 0.6667, 0.5236], ["C", 0.5, 0.1667, 0.5236], ["C", 0.6667, 0.5, 0.5236], ["C", 0.8333, 0.8333, 0.5236], ["C", 0.6667, 1.0, 0.5236], ["C", 0.8333, 0.3333, 0.5236], ["C", 0.0, 0.6667, 0.5236], ["C", 0.0, 0.1667, 0.5236], ["Si", 0.1667, 0.5, 0.4828], ["Si", 0.3333, 0.8333, 0.4828], ["Si", 0.1667, 1.0, 0.4828], ["Si", 0.3333, 0.3333, 0.4828], ["Si", 0.5, 0.6667, 0.4828], ["Si", 0.5, 0.1667, 0.4828], ["Si", 0.6667, 0.5, 0.4828], ["Si", 0.8333, 0.8333, 0.4828], ["Si", 0.6667, 1.0, 0.4828], ["Si", 0.8333, 0.3333, 0.4828], ["Si", 0.0, 0.6667, 0.4828], ["Si", 0.0, 0.1667, 0.4828], ["C", 0.1667, 0.6667, 0.4691], ["C", 0.3333, 0.0, 0.4691], ["C", 0.1667, 0.1667, 0.4691], ["C", 0.3333, 0.5, 0.4691], ["C", 0.5, 0.8333, 0.4691], ["C", 0.5, 0.3333, 0.4691], ["C", 0.6667, 0.6667, 0.4691], ["C", 0.8333, 0.0, 0.4691], ["C", 0.6667, 0.1667, 0.4691], ["C", 0.8333, 0.5, 0.4691], ["C", 0.0, 0.8333, 0.4691], ["C", 0.0, 0.3333, 0.4691], ["Si", 0.1667, 0.6667, 0.4284], ["Si", 0.3333, 0.0, 0.4284], ["Si", 0.1667, 0.1667, 0.4284], ["Si", 0.3333, 0.5, 0.4284], ["Si", 0.5, 0.8333, 0.4284], ["Si", 0.5, 0.3333, 0.4284], ["Si", 0.6667, 0.6667, 0.4284], ["Si", 0.8333, 0.0, 0.4284], ["Si", 0.6667, 0.1667, 0.4284], ["Si", 0.8333, 0.5, 0.4284], ["Si", 0.0, 0.8333, 0.4284], ["Si", 0.0, 0.3333, 0.4284], ["C", 1.0, 0.5, 0.4149], ["C", 0.1667, 0.8333, 0.4149], ["C", 0.0, 0.0, 0.4149], ["C", 0.1667, 0.3333, 0.4149], ["C", 0.3333, 0.6667, 0.4149], ["C", 0.3333, 0.1667, 0.4149], ["C", 0.5, 0.5, 0.4149], ["C", 0.6667, 0.8333, 0.4149], ["C", 0.5, 1.0, 0.4149], ["C", 0.6667, 0.3333, 0.4149], ["C", 0.8333, 0.6667, 0.4149], ["C", 0.8333, 0.1667, 0.4149], ["Si", 1.0, 0.5, 0.3741], ["Si", 0.1667, 0.8333, 0.3741], ["Si", 0.0, 0.0, 0.3741], ["Si", 0.1667, 0.3333, 0.3741], ["Si", 0.3333, 0.6667, 0.3741], ["Si", 0.3333, 0.1667, 0.3741], ["Si", 0.5, 0.5, 0.3741], ["Si", 0.6667, 0.8333, 0.3741], ["Si", 0.5, 1.0, 0.3741], ["Si", 0.6667, 0.3333, 0.3741], ["Si", 0.8333, 0.6667, 0.3741], ["Si", 0.8333, 0.1667, 0.3741], ["C", 0.1667, 0.6667, 0.3605], ["C", 0.3333, 0.0, 0.3605], ["C", 0.1667, 0.1667, 0.3605], ["C", 0.3333, 0.5, 0.3605], ["C", 0.5, 0.8333, 0.3605], ["C", 0.5, 0.3333, 0.3605], ["C", 0.6667, 0.6667, 0.3605], ["C", 0.8333, 0.0, 0.3605], ["C", 0.6667, 0.1667, 0.3605], ["C", 0.8333, 0.5, 0.3605], ["C", 0.0, 0.8333, 0.3605], ["C", 0.0, 0.3333, 0.3605], ["H", 0.1667, 0.6667, 0.3374], ["H", 0.3333, 0.0, 0.3374], ["H", 0.1667, 0.1667, 0.3374], ["H", 0.3333, 0.5, 0.3374], ["H", 0.5, 0.8333, 0.3374], ["H", 0.5, 0.3333, 0.3374], ["H", 0.6667, 0.6667, 0.3374], ["H", 0.8333, 0.0, 0.3374], ["H", 0.6667, 0.1667, 0.3374], ["H", 0.8333, 0.5, 0.3374], ["H", 0.0, 0.8333, 0.3374], ["H", 0.0, 0.3333, 0.3374], ["Si", 0.003, 0.5014, 0.0001], ["Si", 0.1674, 0.8313, 0.0019], ["Si", 0.0035, 0.9994, 0.0012], ["Si", 0.1695, 0.335, 0.9984], ["Si", 0.3359, 0.6692, 0.9996], ["Si", 0.3348, 0.1678, 0.0007], ["Si", 0.5032, 0.5039, 0.9992], ["Si", 0.67, 0.8416, 0.9992], ["Si", 0.4965, 0.0013, 0.0003], ["Si", 0.6667, 0.3332, 0.9991], ["Si", 0.8373, 0.6685, 0.0009], ["Si", 0.8373, 0.1682, 0.9981], ["C", 0.1682, 0.6651, 0.0141], ["C", 0.3325, 0.0011, 0.0146], ["C", 0.1686, 0.1695, 0.0134], ["C", 0.3357, 0.5011, 0.0127], ["C", 0.5016, 0.8361, 0.0132], ["C", 0.5023, 0.3363, 0.0129], ["C", 0.6691, 0.6712, 0.0126], ["C", 0.8369, 0.0036, 0.0131], ["C", 0.669, 0.1676, 0.0123], ["C", 0.8347, 0.4993, 0.0132], ["C", 0.0013, 0.833, 0.0147], ["C", 0.0022, 0.3342, 0.0124], ["Si", 0.1669, 0.666, 0.0546], ["Si", 0.3332, 0.0003, 0.0548], ["Si", 0.167, 0.1676, 0.0543], ["Si", 0.3336, 0.4999, 0.0539], ["Si", 0.5003, 0.8337, 0.0542], ["Si", 0.5005, 0.334, 0.0541], ["Si", 0.6668, 0.6676, 0.054], ["Si", 0.8336, 0.0008, 0.0542], ["Si", 0.6674, 0.167, 0.0538], ["Si", 0.8335, 0.4996, 0.0543], ["Si", 0.0, 0.8333, 0.055], ["Si", 0.0003, 0.3332, 0.0539], ["C", 0.1667, 0.5, 0.0678], ["C", 0.3333, 0.8333, 0.0678], ["C", 0.1667, 1.0, 0.0678], ["C", 0.3333, 0.3333, 0.0678], ["C", 0.5, 0.6667, 0.0678], ["C", 0.5, 0.1667, 0.0678], ["C", 0.6667, 0.5, 0.0678], ["C", 0.8333, 0.8333, 0.0678], ["C", 0.6667, 1.0, 0.0678], ["C", 0.8333, 0.3333, 0.0678], ["C", 0.0, 0.6667, 0.0678], ["C", 0.0, 0.1667, 0.0678], ["Si", 0.1667, 0.5, 0.1087], ["Si", 0.3333, 0.8333, 0.1087], ["Si", 0.1667, 1.0, 0.1087], ["Si", 0.3333, 0.3333, 0.1087], ["Si", 0.5, 0.6667, 0.1087], ["Si", 0.5, 0.1667, 0.1087], ["Si", 0.6667, 0.5, 0.1087], ["Si", 0.8333, 0.8333, 0.1087], ["Si", 0.6667, 1.0, 0.1087], ["Si", 0.8333, 0.3333, 0.1087], ["Si", 0.0, 0.6667, 0.1087], ["Si", 0.0, 0.1667, 0.1087], ["C", 0.1667, 0.6667, 0.1223], ["C", 0.3333, 0.0, 0.1223], ["C", 0.1667, 0.1667, 0.1223], ["C", 0.3333, 0.5, 0.1223], ["C", 0.5, 0.8333, 0.1223], ["C", 0.5, 0.3333, 0.1223], ["C", 0.6667, 0.6667, 0.1223], ["C", 0.8333, 0.0, 0.1223], ["C", 0.6667, 0.1667, 0.1223], ["C", 0.8333, 0.5, 0.1223], ["C", 0.0, 0.8333, 0.1223], ["C", 0.0, 0.3333, 0.1223], ["Si", 0.1667, 0.6667, 0.163], ["Si", 0.3333, 0.0, 0.163], ["Si", 0.1667, 0.1667, 0.163], ["Si", 0.3333, 0.5, 0.163], ["Si", 0.5, 0.8333, 0.163], ["Si", 0.5, 0.3333, 0.163], ["Si", 0.6667, 0.6667, 0.163], ["Si", 0.8333, 0.0, 0.163], ["Si", 0.6667, 0.1667, 0.163], ["Si", 0.8333, 0.5, 0.163], ["Si", 0.0, 0.8333, 0.163], ["Si", 0.0, 0.3333, 0.163], ["C", 1.0, 0.5, 0.1765], ["C", 0.1667, 0.8333, 0.1765], ["C", 0.0, 0.0, 0.1765], ["C", 0.1667, 0.3333, 0.1765], ["C", 0.3333, 0.6667, 0.1765], ["C", 0.3333, 0.1667, 0.1765], ["C", 0.5, 0.5, 0.1765], ["C", 0.6667, 0.8333, 0.1765], ["C", 0.5, 1.0, 0.1765], ["C", 0.6667, 0.3333, 0.1765], ["C", 0.8333, 0.6667, 0.1765], ["C", 0.8333, 0.1667, 0.1765], ["Si", 1.0, 0.5, 0.2174], ["Si", 0.1667, 0.8333, 0.2174], ["Si", 0.0, 0.0, 0.2174], ["Si", 0.1667, 0.3333, 0.2174], ["Si", 0.3333, 0.6667, 0.2174], ["Si", 0.3333, 0.1667, 0.2174], ["Si", 0.5, 0.5, 0.2174], ["Si", 0.6667, 0.8333, 0.2174], ["Si", 0.5, 1.0, 0.2174], ["Si", 0.6667, 0.3333, 0.2174], ["Si", 0.8333, 0.6667, 0.2174], ["Si", 0.8333, 0.1667, 0.2174], ["C", 0.1667, 0.6667, 0.231], ["C", 0.3333, 0.0, 0.231], ["C", 0.1667, 0.1667, 0.231], ["C", 0.3333, 0.5, 0.231], ["C", 0.5, 0.8333, 0.231], ["C", 0.5, 0.3333, 0.231], ["C", 0.6667, 0.6667, 0.231], ["C", 0.8333, 0.0, 0.231], ["C", 0.6667, 0.1667, 0.231], ["C", 0.8333, 0.5, 0.231], ["C", 0.0, 0.8333, 0.231], ["C", 0.0, 0.3333, 0.231], ["H", 0.1667, 0.6667, 0.2541], ["H", 0.3333, 0.0, 0.2541], ["H", 0.1667, 0.1667, 0.2541], ["H", 0.3333, 0.5, 0.2541], ["H", 0.5, 0.8333, 0.2541], ["H", 0.5, 0.3333, 0.2541], ["H", 0.6667, 0.6667, 0.2541], ["H", 0.8333, 0.0, 0.2541], ["H", 0.6667, 0.1667, 0.2541], ["H", 0.8333, 0.5, 0.2541], ["H", 0.0, 0.8333, 0.2541], ["H", 0.0, 0.3333, 0.2541], ["Mg", 0.9933, 0.8363, 0.6503], ["O", 0.3314, 0.6679, 0.9644], ["O", 0.9419, 0.9564, 0.6795], ["La", 0.858, 0.779, 0.716], ["O", 0.4407, 0.7474, 0.7978], ["O", 0.8382, 0.6781, 0.6274], ["O", 0.6822, 0.9983, 0.6748], ["O", 0.1652, 0.8229, 0.967], ["O", 0.0279, 0.7363, 0.6877], ["O", 0.8221, 0.5073, 0.9045], ["Mg", 0.4874, 0.6135, 0.8167], ["La", 0.6992, 0.4321, 0.7862], ["O", 0.5037, 0.9833, 0.761], ["O", 0.1684, 0.3338, 0.6294], ["Mg", 0.6003, 0.8615, 0.7698], ["O", 0.9049, 0.6083, 0.8071], ["La", 0.9007, 0.2501, 0.7997], ["La", 0.3436, 0.0329, 0.6642], ["O", 0.5027, 0.0206, 0.6275], ["O", 0.2472, 0.201, 0.8552], ["O", 0.4991, 0.4503, 0.8017], ["O", 0.6742, 0.8573, 0.732], ["La", 0.4927, 0.9789, 0.8156], ["O", 0.4957, 0.8126, 0.8999], ["Mg", 0.3397, 0.3346, 0.6437], ["La", 0.7973, 0.3237, 0.8737], ["O", 0.7948, 0.2988, 0.7598], ["O", 0.9217, 0.2311, 0.9036], ["O", 0.2989, 0.0041, 0.8016], ["La", 0.1854, 0.3617, 0.8769], ["O", 0.3679, 0.8318, 0.6791], ["O", 0.9968, 0.8368, 0.8604], ["La", 0.7001, 0.0991, 0.7214], ["O", 0.8484, 0.1708, 0.9621], ["O", 0.3342, 0.1629, 0.9654], ["Mg", 0.961, 0.0475, 0.7621], ["O", 0.6783, 0.7207, 0.8347], ["O", 0.1556, 0.7842, 0.907], ["La", 0.1708, 0.6181, 0.8186], ["O", 0.7893, 0.9963, 0.7883], ["La", 0.9327, 0.0264, 0.9248], ["O", 0.5414, 0.1756, 0.695], ["Mg", 0.5122, 0.8648, 0.6468], ["O", 0.1874, 0.5295, 0.9138], ["Mg", 0.6903, 0.6929, 0.9486], ["Mg", 0.3349, 0.5143, 0.9414], ["La", 0.3044, 0.2281, 0.8079], ["O", 0.3005, 0.2666, 0.6838], ["O", 0.9911, 0.9919, 0.6263], ["Mg", 0.1823, 0.9853, 0.9474], ["O", 0.5683, 0.1746, 0.8994], ["O", 0.1608, 0.0762, 0.9128], ["La", 0.0595, 0.2159, 0.6819], ["O", 0.5088, 0.5147, 0.9629], ["O", 0.8859, 0.3244, 0.6948], ["La", 0.1462, 0.626, 0.6619], ["O", 0.6494, 0.3547, 0.6255], ["O", 0.1624, 0.8379, 0.6293], ["O", 0.6569, 0.8175, 0.6274], ["O", 0.1937, 0.512, 0.7075], ["La", 0.7413, 0.2558, 0.6537], ["La", 0.5809, 0.6742, 0.8803], ["La", 0.2325, 0.9863, 0.8729], ["O", 0.6297, 0.6204, 0.6857], ["Mg", 0.1761, 0.68, 0.9425], ["O", 0.0958, 0.2041, 0.7892], ["O", 0.9749, 0.4764, 0.6279], ["O", 0.8439, 0.1503, 0.6264], ["La", 0.2874, 0.9927, 0.7515], ["O", 0.0214, 0.904, 0.7571], ["La", 0.4802, 0.2999, 0.9281], ["La", 0.4735, 0.6991, 0.7045], ["O", 0.4513, 0.5286, 0.7357], ["O", 0.0028, 0.5043, 0.9634], ["La", 0.9012, 0.8176, 0.8162], ["O", 0.9972, 0.1796, 0.7299], ["Mg", 0.2902, 0.7178, 0.8871], ["O", 0.8361, 0.6626, 0.9655], ["O", 0.4907, 0.4987, 0.6254], ["La", 0.2226, 0.3828, 0.7492], ["La", 0.612, 0.0171, 0.9291], ["O", 0.7664, 0.5342, 0.7383], ["O", 0.4834, 0.0035, 0.9654], ["La", 0.9673, 0.4895, 0.7312], ["Mg", 0.0147, 0.3514, 0.9406], ["O", 0.3327, 0.167, 0.6261], ["O", 0.0155, 0.9918, 0.9661], ["O", 0.3659, 0.2247, 0.7528], ["Mg", 0.6582, 0.6374, 0.6444], ["O", 0.3424, 0.5646, 0.8497], ["O", 0.1709, 0.3423, 0.9625], ["O", 0.7907, 0.7756, 0.9113], ["O", 0.4185, 0.4605, 0.9063], ["Mg", 0.9401, 0.7171, 0.8961], ["Mg", 0.8191, 0.9767, 0.6479], ["O", 0.0986, 0.4793, 0.7758], ["O", 0.685, 0.2288, 0.8254], ["O", 0.3055, 0.8246, 0.8498], ["O", 0.6792, 0.8548, 0.9635], ["Mg", 0.8344, 0.5017, 0.9465], ["La", 0.5301, 0.387, 0.7125], ["O", 0.0178, 0.4009, 0.844], ["O", 0.3431, 0.6845, 0.6284], ["O", 0.666, 0.3384, 0.9633]]}, "structure_after_r2scan": {"lattice_angstrom": [[9.228, 5.328, 0.0], [-9.228, 5.328, 0.0], [0.0, 0.0, 46.335]], "sites_fractional": [["Si", 0.9922, 0.4934, 0.5925], ["Si", 0.1652, 0.8323, 0.5928], ["Si", 0.9995, 0.9987, 0.5912], ["Si", 0.1635, 0.3327, 0.5935], ["Si", 0.3326, 0.6671, 0.5927], ["Si", 0.3306, 0.1647, 0.5907], ["Si", 0.495, 0.4977, 0.5901], ["Si", 0.6634, 0.8285, 0.5907], ["Si", 0.5006, 0.0056, 0.5915], ["Si", 0.6615, 0.3393, 0.5909], ["Si", 0.835, 0.6677, 0.5916], ["Si", 0.8359, 0.1628, 0.5909], ["C", 0.1632, 0.664, 0.5797], ["C", 0.3315, 0.9983, 0.5783], ["C", 0.1647, 0.1672, 0.5783], ["C", 0.3293, 0.5001, 0.5783], ["C", 0.4992, 0.8354, 0.5787], ["C", 0.4946, 0.3317, 0.5767], ["C", 0.6654, 0.6642, 0.5778], ["C", 0.8308, 0.9953, 0.5775], ["C", 0.6688, 0.1705, 0.5789], ["C", 0.8319, 0.5011, 0.5778], ["C", 0.0013, 0.8331, 0.578], ["C", 0.9991, 0.3316, 0.5783], ["Si", 0.1657, 0.6659, 0.538], ["Si", 0.3326, 0.9992, 0.5373], ["Si", 0.1663, 0.1671, 0.5375], ["Si", 0.3318, 0.4996, 0.5375], ["Si", 0.4998, 0.8337, 0.5374], ["Si", 0.4988, 0.3329, 0.5367], ["Si", 0.6667, 0.6661, 0.537], ["Si", 0.8328, 0.9989, 0.537], ["Si", 0.6673, 0.1676, 0.5375], ["Si", 0.8334, 0.5004, 0.5372], ["Si", 0.0005, 0.833, 0.5373], ["Si", 0.0003, 0.3332, 0.5375], ["C", 0.1667, 0.5, 0.5236], ["C", 0.3333, 0.8333, 0.5236], ["C", 0.1667, 1.0, 0.5236], ["C", 0.3333, 0.3333, 0.5236], ["C", 0.5, 0.6667, 0.5236], ["C", 0.5, 0.1667, 0.5236], ["C", 0.6667, 0.5, 0.5236], ["C", 0.8333, 0.8333, 0.5236], ["C", 0.6667, 1.0, 0.5236], ["C", 0.8333, 0.3333, 0.5236], ["C", 0.0, 0.6667, 0.5236], ["C", 0.0, 0.1667, 0.5236], ["Si", 0.1667, 0.5, 0.4828], ["Si", 0.3333, 0.8333, 0.4828], ["Si", 0.1667, 1.0, 0.4828], ["Si", 0.3333, 0.3333, 0.4828], ["Si", 0.5, 0.6667, 0.4828], ["Si", 0.5, 0.1667, 0.4828], ["Si", 0.6667, 0.5, 0.4828], ["Si", 0.8333, 0.8333, 0.4828], ["Si", 0.6667, 1.0, 0.4828], ["Si", 0.8333, 0.3333, 0.4828], ["Si", 0.0, 0.6667, 0.4828], ["Si", 0.0, 0.1667, 0.4828], ["C", 0.1667, 0.6667, 0.4691], ["C", 0.3333, 0.0, 0.4691], ["C", 0.1667, 0.1667, 0.4691], ["C", 0.3333, 0.5, 0.4691], ["C", 0.5, 0.8333, 0.4691], ["C", 0.5, 0.3333, 0.4691], ["C", 0.6667, 0.6667, 0.4691], ["C", 0.8333, 0.0, 0.4691], ["C", 0.6667, 0.1667, 0.4691], ["C", 0.8333, 0.5, 0.4691], ["C", 0.0, 0.8333, 0.4691], ["C", 0.0, 0.3333, 0.4691], ["Si", 0.1667, 0.6667, 0.4284], ["Si", 0.3333, 0.0, 0.4284], ["Si", 0.1667, 0.1667, 0.4284], ["Si", 0.3333, 0.5, 0.4284], ["Si", 0.5, 0.8333, 0.4284], ["Si", 0.5, 0.3333, 0.4284], ["Si", 0.6667, 0.6667, 0.4284], ["Si", 0.8333, 0.0, 0.4284], ["Si", 0.6667, 0.1667, 0.4284], ["Si", 0.8333, 0.5, 0.4284], ["Si", 0.0, 0.8333, 0.4284], ["Si", 0.0, 0.3333, 0.4284], ["C", 1.0, 0.5, 0.4149], ["C", 0.1667, 0.8333, 0.4149], ["C", 0.0, 0.0, 0.4149], ["C", 0.1667, 0.3333, 0.4149], ["C", 0.3333, 0.6667, 0.4149], ["C", 0.3333, 0.1667, 0.4149], ["C", 0.5, 0.5, 0.4149], ["C", 0.6667, 0.8333, 0.4149], ["C", 0.5, 1.0, 0.4149], ["C", 0.6667, 0.3333, 0.4149], ["C", 0.8333, 0.6667, 0.4149], ["C", 0.8333, 0.1667, 0.4149], ["Si", 1.0, 0.5, 0.3741], ["Si", 0.1667, 0.8333, 0.3741], ["Si", 0.0, 0.0, 0.3741], ["Si", 0.1667, 0.3333, 0.3741], ["Si", 0.3333, 0.6667, 0.3741], ["Si", 0.3333, 0.1667, 0.3741], ["Si", 0.5, 0.5, 0.3741], ["Si", 0.6667, 0.8333, 0.3741], ["Si", 0.5, 1.0, 0.3741], ["Si", 0.6667, 0.3333, 0.3741], ["Si", 0.8333, 0.6667, 0.3741], ["Si", 0.8333, 0.1667, 0.3741], ["C", 0.1667, 0.6667, 0.3605], ["C", 0.3333, 0.0, 0.3605], ["C", 0.1667, 0.1667, 0.3605], ["C", 0.3333, 0.5, 0.3605], ["C", 0.5, 0.8333, 0.3605], ["C", 0.5, 0.3333, 0.3605], ["C", 0.6667, 0.6667, 0.3605], ["C", 0.8333, 0.0, 0.3605], ["C", 0.6667, 0.1667, 0.3605], ["C", 0.8333, 0.5, 0.3605], ["C", 0.0, 0.8333, 0.3605], ["C", 0.0, 0.3333, 0.3605], ["H", 0.1667, 0.6667, 0.3374], ["H", 0.3333, 0.0, 0.3374], ["H", 0.1667, 0.1667, 0.3374], ["H", 0.3333, 0.5, 0.3374], ["H", 0.5, 0.8333, 0.3374], ["H", 0.5, 0.3333, 0.3374], ["H", 0.6667, 0.6667, 0.3374], ["H", 0.8333, 0.0, 0.3374], ["H", 0.6667, 0.1667, 0.3374], ["H", 0.8333, 0.5, 0.3374], ["H", 0.0, 0.8333, 0.3374], ["H", 0.0, 0.3333, 0.3374], ["Si", 0.002, 0.5004, 0.0002], ["Si", 0.1666, 0.83, 0.0018], ["Si", 0.0029, 0.9983, 0.0012], ["Si", 0.1683, 0.3335, 0.9984], ["Si", 0.3353, 0.6681, 0.9995], ["Si", 0.3335, 0.1662, 0.0009], ["Si", 0.5019, 0.5022, 0.9993], ["Si", 0.6691, 0.8404, 0.9993], ["Si", 0.4955, 0.0001, 0.0004], ["Si", 0.666, 0.3321, 0.9992], ["Si", 0.8365, 0.6677, 0.0007], ["Si", 0.8362, 0.1668, 0.9981], ["C", 0.1677, 0.6643, 0.0141], ["C", 0.3318, 0.9999, 0.0147], ["C", 0.1677, 0.1684, 0.0135], ["C", 0.3348, 0.5, 0.0127], ["C", 0.5008, 0.8352, 0.0132], ["C", 0.5014, 0.3349, 0.0129], ["C", 0.6683, 0.6701, 0.0126], ["C", 0.8364, 0.0024, 0.0131], ["C", 0.668, 0.1664, 0.0123], ["C", 0.834, 0.4988, 0.0132], ["C", 0.0006, 0.832, 0.0147], ["C", 0.0013, 0.3333, 0.0125], ["Si", 0.1667, 0.6657, 0.0545], ["Si", 0.3329, 0.9999, 0.0548], ["Si", 0.1668, 0.1673, 0.0542], ["Si", 0.3333, 0.4996, 0.0538], ["Si", 0.5001, 0.8334, 0.054], ["Si", 0.5002, 0.3337, 0.0541], ["Si", 0.6666, 0.6674, 0.0539], ["Si", 0.8336, 0.0005, 0.0541], ["Si", 0.6672, 0.1666, 0.0537], ["Si", 0.8334, 0.4994, 0.0542], ["Si", 0.9998, 0.8329, 0.0548], ["Si", 0.0001, 0.333, 0.0538], ["C", 0.1667, 0.5, 0.0678], ["C", 0.3333, 0.8333, 0.0678], ["C", 0.1667, 1.0, 0.0678], ["C", 0.3333, 0.3333, 0.0678], ["C", 0.5, 0.6667, 0.0678], ["C", 0.5, 0.1667, 0.0678], ["C", 0.6667, 0.5, 0.0678], ["C", 0.8333, 0.8333, 0.0678], ["C", 0.6667, 1.0, 0.0678], ["C", 0.8333, 0.3333, 0.0678], ["C", 0.0, 0.6667, 0.0678], ["C", 0.0, 0.1667, 0.0678], ["Si", 0.1667, 0.5, 0.1087], ["Si", 0.3333, 0.8333, 0.1087], ["Si", 0.1667, 1.0, 0.1087], ["Si", 0.3333, 0.3333, 0.1087], ["Si", 0.5, 0.6667, 0.1087], ["Si", 0.5, 0.1667, 0.1087], ["Si", 0.6667, 0.5, 0.1087], ["Si", 0.8333, 0.8333, 0.1087], ["Si", 0.6667, 1.0, 0.1087], ["Si", 0.8333, 0.3333, 0.1087], ["Si", 0.0, 0.6667, 0.1087], ["Si", 0.0, 0.1667, 0.1087], ["C", 0.1667, 0.6667, 0.1223], ["C", 0.3333, 0.0, 0.1223], ["C", 0.1667, 0.1667, 0.1223], ["C", 0.3333, 0.5, 0.1223], ["C", 0.5, 0.8333, 0.1223], ["C", 0.5, 0.3333, 0.1223], ["C", 0.6667, 0.6667, 0.1223], ["C", 0.8333, 0.0, 0.1223], ["C", 0.6667, 0.1667, 0.1223], ["C", 0.8333, 0.5, 0.1223], ["C", 0.0, 0.8333, 0.1223], ["C", 0.0, 0.3333, 0.1223], ["Si", 0.1667, 0.6667, 0.163], ["Si", 0.3333, 0.0, 0.163], ["Si", 0.1667, 0.1667, 0.163], ["Si", 0.3333, 0.5, 0.163], ["Si", 0.5, 0.8333, 0.163], ["Si", 0.5, 0.3333, 0.163], ["Si", 0.6667, 0.6667, 0.163], ["Si", 0.8333, 0.0, 0.163], ["Si", 0.6667, 0.1667, 0.163], ["Si", 0.8333, 0.5, 0.163], ["Si", 0.0, 0.8333, 0.163], ["Si", 0.0, 0.3333, 0.163], ["C", 1.0, 0.5, 0.1765], ["C", 0.1667, 0.8333, 0.1765], ["C", 0.0, 0.0, 0.1765], ["C", 0.1667, 0.3333, 0.1765], ["C", 0.3333, 0.6667, 0.1765], ["C", 0.3333, 0.1667, 0.1765], ["C", 0.5, 0.5, 0.1765], ["C", 0.6667, 0.8333, 0.1765], ["C", 0.5, 1.0, 0.1765], ["C", 0.6667, 0.3333, 0.1765], ["C", 0.8333, 0.6667, 0.1765], ["C", 0.8333, 0.1667, 0.1765], ["Si", 1.0, 0.5, 0.2174], ["Si", 0.1667, 0.8333, 0.2174], ["Si", 0.0, 0.0, 0.2174], ["Si", 0.1667, 0.3333, 0.2174], ["Si", 0.3333, 0.6667, 0.2174], ["Si", 0.3333, 0.1667, 0.2174], ["Si", 0.5, 0.5, 0.2174], ["Si", 0.6667, 0.8333, 0.2174], ["Si", 0.5, 1.0, 0.2174], ["Si", 0.6667, 0.3333, 0.2174], ["Si", 0.8333, 0.6667, 0.2174], ["Si", 0.8333, 0.1667, 0.2174], ["C", 0.1667, 0.6667, 0.231], ["C", 0.3333, 0.0, 0.231], ["C", 0.1667, 0.1667, 0.231], ["C", 0.3333, 0.5, 0.231], ["C", 0.5, 0.8333, 0.231], ["C", 0.5, 0.3333, 0.231], ["C", 0.6667, 0.6667, 0.231], ["C", 0.8333, 0.0, 0.231], ["C", 0.6667, 0.1667, 0.231], ["C", 0.8333, 0.5, 0.231], ["C", 0.0, 0.8333, 0.231], ["C", 0.0, 0.3333, 0.231], ["H", 0.1667, 0.6667, 0.2541], ["H", 0.3333, 0.0, 0.2541], ["H", 0.1667, 0.1667, 0.2541], ["H", 0.3333, 0.5, 0.2541], ["H", 0.5, 0.8333, 0.2541], ["H", 0.5, 0.3333, 0.2541], ["H", 0.6667, 0.6667, 0.2541], ["H", 0.8333, 0.0, 0.2541], ["H", 0.6667, 0.1667, 0.2541], ["H", 0.8333, 0.5, 0.2541], ["H", 0.0, 0.8333, 0.2541], ["H", 0.0, 0.3333, 0.2541], ["Mg", 0.9944, 0.8333, 0.6497], ["O", 0.3304, 0.6654, 0.9644], ["O", 0.9407, 0.9507, 0.6793], ["La", 0.8585, 0.7729, 0.7153], ["O", 0.446, 0.7431, 0.7977], ["O", 0.8377, 0.6779, 0.6271], ["O", 0.6849, 0.9964, 0.6747], ["O", 0.1637, 0.8202, 0.967], ["O", 0.0275, 0.7309, 0.6874], ["O", 0.8197, 0.5051, 0.9042], ["Mg", 0.4921, 0.6082, 0.8163], ["La", 0.7103, 0.4304, 0.7865], ["O", 0.507, 0.9758, 0.7607], ["O", 0.1682, 0.3325, 0.6293], ["Mg", 0.6061, 0.8552, 0.77], ["O", 0.9166, 0.6071, 0.8074], ["La", 0.9057, 0.2427, 0.7992], ["La", 0.3449, 0.0291, 0.6636], ["O", 0.5042, 0.0183, 0.6275], ["O", 0.2433, 0.1937, 0.8536], ["O", 0.5114, 0.4478, 0.8018], ["O", 0.6809, 0.8545, 0.7321], ["La", 0.4946, 0.9718, 0.8154], ["O", 0.4968, 0.8107, 0.8995], ["Mg", 0.3396, 0.3332, 0.6436], ["La", 0.7969, 0.32, 0.8738], ["O", 0.7986, 0.2923, 0.7597], ["O", 0.9192, 0.225, 0.9036], ["O", 0.3056, 0.0032, 0.8014], ["La", 0.1865, 0.355, 0.8767], ["O", 0.3706, 0.8289, 0.6794], ["O", 0.9987, 0.8369, 0.8606], ["La", 0.7026, 0.0937, 0.721], ["O", 0.8462, 0.1685, 0.9621], ["O", 0.3318, 0.1602, 0.9655], ["Mg", 0.9653, 0.0409, 0.7611], ["O", 0.6819, 0.7194, 0.8349], ["O", 0.1557, 0.7837, 0.9075], ["La", 0.1698, 0.6118, 0.8185], ["O", 0.7969, 0.988, 0.7887], ["La", 0.9334, 0.0241, 0.9251], ["O", 0.544, 0.1754, 0.6947], ["Mg", 0.5124, 0.8617, 0.6466], ["O", 0.1862, 0.5269, 0.9137], ["Mg", 0.6878, 0.6909, 0.9486], ["Mg", 0.3329, 0.5111, 0.9416], ["La", 0.311, 0.2272, 0.8067], ["O", 0.3005, 0.2689, 0.6842], ["O", 0.9919, 0.9909, 0.6262], ["Mg", 0.1818, 0.9824, 0.9473], ["O", 0.5647, 0.1697, 0.8995], ["O", 0.1647, 0.0781, 0.9126], ["La", 0.0563, 0.2095, 0.6801], ["O", 0.507, 0.5122, 0.963], ["O", 0.8925, 0.3249, 0.6937], ["La", 0.1464, 0.6223, 0.6613], ["O", 0.6501, 0.3526, 0.6256], ["O", 0.1636, 0.8355, 0.6292], ["O", 0.6561, 0.8151, 0.6271], ["O", 0.1987, 0.5154, 0.7075], ["La", 0.7407, 0.2523, 0.6531], ["La", 0.5787, 0.6694, 0.8802], ["La", 0.2348, 0.9851, 0.8727], ["O", 0.6292, 0.616, 0.6855], ["Mg", 0.1749, 0.6768, 0.9428], ["O", 0.1011, 0.1988, 0.788], ["O", 0.9751, 0.4755, 0.6277], ["O", 0.8434, 0.1478, 0.6263], ["La", 0.2899, 0.985, 0.7512], ["O", 0.024, 0.8957, 0.7568], ["La", 0.4789, 0.296, 0.9289], ["La", 0.4753, 0.6968, 0.7048], ["O", 0.4528, 0.5267, 0.7364], ["O", 0.0013, 0.5022, 0.9635], ["La", 0.9054, 0.8149, 0.8159], ["O", 0.9949, 0.1739, 0.7291], ["Mg", 0.2896, 0.7161, 0.8877], ["O", 0.8343, 0.6616, 0.9653], ["O", 0.4901, 0.4963, 0.6253], ["La", 0.222, 0.376, 0.7475], ["La", 0.6116, 0.0131, 0.93], ["O", 0.7678, 0.529, 0.7385], ["O", 0.4808, 0.001, 0.9654], ["La", 0.97, 0.4852, 0.7305], ["Mg", 0.0124, 0.3483, 0.9407], ["O", 0.3318, 0.165, 0.6262], ["O", 0.0152, 0.9892, 0.9661], ["O", 0.3664, 0.2179, 0.752], ["Mg", 0.6575, 0.6349, 0.6441], ["O", 0.345, 0.5533, 0.849], ["O", 0.1691, 0.34, 0.9626], ["O", 0.789, 0.7741, 0.9111], ["O", 0.4172, 0.4563, 0.9065], ["Mg", 0.9393, 0.7161, 0.8961], ["Mg", 0.8188, 0.9726, 0.6472], ["O", 0.1021, 0.4764, 0.7755], ["O", 0.6905, 0.2206, 0.8258], ["O", 0.304, 0.8179, 0.8498], ["O", 0.6773, 0.8528, 0.9635], ["Mg", 0.8338, 0.5016, 0.9464], ["La", 0.5302, 0.3822, 0.7128], ["O", 0.0182, 0.3931, 0.8438], ["O", 0.3426, 0.6821, 0.6282], ["O", 0.6663, 0.338, 0.9634]]}, "definitions": "The barrier for holes is the channel's valence edge less the insulator's, and that for electrons is the insulator's conduction edge less the channel's. By our own rule, the glass's valence edge passes over one filled level for every 20 anions, which in oxides usually puts it 0.2 to 0.7 eV under the highest, and with nitrogen can put it further. Its conduction edge passes over up to as many empty levels that are spread over fewer than ten atoms.", "run_times": ["r²SCAN and HSE06 on the channel's crystal (8 atoms): 8 s on 16 vCPUs (Intel Xeon).", "melt, quench and vibrations of the glass with PET-MAD, 6 runs (99 atoms): 1,630 to 2,164 s each on 4 vCPUs (AMD EPYC).", "r²SCAN relaxation of the glass in the DFT code, 6 runs (99 atoms): 138 to 864 s each on 16 vCPUs (AMD EPYC, Intel Xeon).", "levels of the glass in the DFT code, once with HSE06 and twice with dielectric-dependent PBE0, 6 runs (99 atoms): 284 to 482 s each on 16 vCPUs (AMD EPYC, Intel Xeon).", "melt and quench of the insulator on the channel with PET-MAD, 10 runs (272 atoms): 748 to 1,595 s each on 16 vCPUs (AMD EPYC, Intel Xeon).", "r²SCAN relaxation of the stack in the DFT code, 10 runs (368 atoms): 247 to 835 s each on 16 vCPUs (AMD EPYC, Intel Xeon)."]}